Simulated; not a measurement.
{"formula": "CuScSnSeS2", "space_group": "Cmcm", "property": "surface energy and band edges", "of": {"face": "(1 0 0)", "termination": "CuScSnSeS2, with CuScSnSeS2 at 1.90 Å beneath it as cut"}, "method": {"name": "r²SCAN on a slab, with HSE06 for the band edges that are marked so", "program": "dft", "known_error": "In our tests on ten faces, ionisation energies were on average 0.4 eV off in HSE06 and 0.8 in r²SCAN, and up to 1.1 and 1.7 too low (MgO), and seven faces' affinities 0.3 and 0.4 eV off on average, and up to 0.9 and 1.2; the surface energy is untested."}, "notes": ["The slab is bare and stoichiometric. A learned potential (PET-OMat) chose its cut and starting positions, from which r²SCAN relaxed it, with its middle held. A reconstruction may have been missed.", "The values leave out spin–orbit coupling.", "The remaining notes are on the crystal's structure and ground state.", "r²SCAN puts Cu's and Ag's filled d levels too high, so such a compound's gap is typically 0.6 to 1.1 eV too narrow, and can close."], "caution": "Some of these results are doubtful; see the notes after them.", "values": {"surface_energy_J_per_m2": 0.57, "ionisation_energy_eV": 4.97, "electron_affinity_eV": 4.16, "ionisation_energy_hse06_eV": 5.26, "electron_affinity_hse06_eV": 3.99, "gap_at_face_eV": 0.81, "tensile_surface_stress_averaged_over_directions_N_per_m": 0.4, "outer_atoms_move_out_from_slab_middle_A": {"Sc": -0.24, "Se": 0.46, "Sn": -0.32, "S": -0.09, "Cu": -0.27}}, "structure": {"cell": {"a": 3.803, "b": 12.922, "c": 10.065}, "sites": [["Cu", "4c", 0, 0.4658, 0.25], ["Sc", "4a", 0, 0, 0], ["Sn", "4c", 0, 0.7689, 0.25], ["Se", "4c", 0, 0.086, 0.25], ["S", "8f", 0, 0.3691, 0.0615]], "relaxed_in": "r²SCAN", "starting_structure": "a calculated one from the Open Quantum Materials Database", "slab": {"atoms": 108, "thickness_A": 17.1, "surface_cell": {"a": 10.06, "b": 12.92, "gamma": 90.0}}}, "ground_state": {"method": "r²SCAN", "program": "dft", "energy_above_hull_meV_per_atom": 102, "magnetic_order": "none"}, "notes_on_the_results": {"notes": ["Relaxed in a learned potential, the crystal itself gains a little by distorting, which may have lowered this surface energy by up to 0.03 J/m².", "The surface stress isn't converged with thickness: a thinner slab gives 1.0 N/m.", "The cut breaks 6.2 Sc–S (2.62 Å), 6.2 Sn–S (2.98 Å), 3.1 Cu–Se (2.46 Å) and 3.1 Sn–Se (3.03 Å) bonds per nm², besides 6.2 Cu–Sc (3.18 Å) and 3.1 Cu–Sn (3.18 Å) contacts, for the two new faces together."]}, "run_times": {"this_property": ["The learned potential PET-OMat, first guess at the structure, which DFT may not use (12 atoms): 11 s on 4 vCPUs (AMD EPYC).", "The learned potential PET-OMat, screening and relaxations of candidate slabs, 3 runs (at most 128 atoms): from 99 s (1 face) to 8.0 min (14 faces) on 16 vCPUs (AMD EPYC), summing to 12 min.", "r²SCAN relaxation in a fixed cell, 8 runs (cell with vacuum): from 16 s (36 atoms, 18 k-points, 6 steps) to 2.8 min (72 atoms, 6 k-points, 7 steps) on 16 vCPUs, summing to 12 min.", "r²SCAN single point, 5 runs: from 10 s (12 atoms, 162 k-points) to 26 s (24 atoms, 24 k-points, cell with vacuum) on 4 vCPUs (AMD EPYC), summing to 74 s.", "r²SCAN single point, 8 runs (cell with vacuum): from 10 s (36 atoms, 24 k-points) to 64 s (72 atoms, 12 k-points) on 16 vCPUs, summing to 5.1 min.", "r²SCAN single point with band energies, 4 runs (cell with vacuum): from 23 s (36 atoms, 24 k-points, bands at 21 k-points) to 1.9 min (72 atoms, 12 k-points, bands at 14 k-points) on 16 vCPUs, summing to 5.7 min.", "r²SCAN single point with band energies (12 atoms, 96 k-points, bands at 1 k-point): 8 s on 4 vCPUs (AMD EPYC).", "HSE06 single point with band energies (12 atoms, 96 k-points, bands at 3 k-points): 26 s on 16 vCPUs (AMD EPYC).", "HSE06 single point, 3 runs: from 29 s (12 atoms, 96 k-points) to 2.6 min (72 atoms, 4 k-points, cell with vacuum) on 16 vCPUs, summing to 4.3 min.", "Together these used 11 vCPU-hours.", "These runs were for 4 cuts of its faces together."]}}